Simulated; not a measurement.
{"formula": "Sr2Fe2O5", "space_group": "Ima2", "property": "band gap", "method": {"name": "HSE06, without phonons or spin–orbit coupling", "program": "dft", "known_error": "In our tests on 44 magnetic insulators of 3d metals, HSE06 missed the measured gap, mostly an edge of absorption, by 0.7 eV on average, and was usually too wide."}, "notes": ["Whether the gap is direct is judged in the zone of the magnetic cell, which is twice as large as the crystal's primitive cell and folds its bands.", "Excitations within a partly filled d shell can absorb light far below this gap.", "The remaining notes are on the crystal's structure and ground state.", "r²SCAN+U can choose the wrong magnetic order, or give one to a crystal that really has none."], "structure": {"cell": {"a": 15.473, "b": 5.708, "c": 5.543}, "sites": [["Sr", "8c", 0.1087, 0.017, 0], ["Fe", "4a", 0, 0, 0.4953], ["Fe", "4b", 0.25, 0.5683, 0.0356], ["O", "4b", 0.25, 0.6408, 0.3698], ["O", "8c", 0.0086, 0.7474, 0.2468], ["O", "8c", 0.1397, 0.0514, 0.4808]], "relaxed_in": "r²SCAN+U (U = 2.5 eV on Fe)", "starting_structure": "a calculated one from the Materials Project"}, "values": {"band_gap_eV": 3.26, "gap_type": "indirect", "least_direct_gap_eV": 3.3, "sizes_of_the_largest_moments_within_atomic_spheres_μB": {"Fe": 3.95, "O": 0.12}}, "measured": ["Measured on Sr2Fe2O5 (Ima2): band gap 2.0 eV (film, optical transmission edge).", "Measured on Sr2Fe2O5 (Pnma): ordered moment 4.5 μB (for Fe, 77 K)."], "ground_state": {"method": "r²SCAN+U", "program": "dft", "energy_above_hull_meV_per_atom": 0, "band_gap_eV": 2.28, "magnetic_order": "antiferromagnetic"}, "run_times": {"this_property": ["HSE06 single point with band energies (36 atoms, 18 k-points, bands at 7 k-points, spin-polarised): 1.9 min on 32 vCPUs (AMD EPYC)."]}}